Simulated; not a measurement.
{"fragment": "SiN", "formula": "SiN", "face": "NiSi₂(111)", "about": "Part of a survey of atoms and small clusters of C, B, Si and P, some with N or O, which a precursor or co-reactant might leave in the thermal atomic layer deposition of NiSi2 on itself. The slab was cut from the crystal at rev-vdW-DF2's lattice (a = 5.437 Å), and is 10.9 Å thick, with its lowest 50% of atoms held and Si outermost. In rev-vdW-DF2 it had the lowest surface energy of 18 endings of 9 low-index faces that aren't polar, each in its smallest cell, at chemical potentials midway between those of the film's equilibria with its two neighbouring solids. In rev-vdW-DF2's tests of this slab with Cl, CO and an adatom, a finer k-mesh than the energies' moved an energy of adsorption by up to 0.02 eV (2.5%), a wider cell (where the site was the same) by 0.009 eV (1.1%), and more held layers by 0.01 eV (1.2%), where the percentages are of those energies' mean size.", "method": "Plane-wave PAW DFT. rev-vdW-DF2 made the structures and vibrations, from starts that learned potentials proposed, and r²SCAN+rVV10, optB88-vdW and RPBE are single points on those structures. optB88-vdW is close kin to rev-vdW-DF2, so their agreement shows little, and RPBE has no dispersion, so it binds large fragments too weakly. A star marks what is adsorbed. Each fragment is alone in its cell on a clean face, where a film that grows is crowded and rough. Energies are electronic, with no zero-point energy unless they say so. The slab is Ni36Si72, with its lowest 54 atoms held, in a cell of 1.15 nm² by 25 Å, with a dipole correction. Its k-mesh is 2×2 shifted for structures and 3×3 shifted for energies, which are extrapolated from a Gaussian smearing of 0.2 eV. Each energy had a search for lower electronic states. rev-vdW-DF2's also tested for a magnet, and the other methods have spin only where it found one. Free molecules and solids were relaxed in rev-vdW-DF2 too, in cells and meshes of their own, and each method has one cutoff for them and the slab. Atoms count as bonded within 1.22 times the sum of their covalent radii plus 0.1 Å, and hollows of different stacking aren't told apart. Wavenumbers are with the slab held still, so by the reduced mass the stretch of a bond to one of its atoms is too low, by up to about half where that atom is much the lighter.", "search": "The learned potential PET-MAD relaxed 40 starts, which were made by docking it at random sites. It then tried 16 changes to the lowest. Another learned potential relaxed 48 more starts. DFT relaxed 2 of the proposed structures.", "known_errors": ["Against 9 binding energies of H, O and small molecules on Ru, Rh and Ir, derived from measurements, the mean absolute error was 0.33 eV (29% of the mean size) in rev-vdW-DF2, 0.49 (43%) in r²SCAN+rVV10, 0.33 (29%) in optB88-vdW and 0.29 (25%) in RPBE. In rev-vdW-DF2, all of them were too strong. RPBE's error is mostly that of NH₃ and two alkanes, which it binds too weakly or not at all. In rev-vdW-DF2, 7 differences between them of over 0.2 eV (0.61 on average) were 25% off, and 100% had the right sign. So rev-vdW-DF2 missed our pass mark (0.2 eV and 25%, with differences under 50% off and 85% right in sign). Trends between faces are barely tested. No measured case had a halogen, a precursor or a large ligand, or was on Mo or a compound.", "No measured case had B, Si, P, a bare cluster or a C–C scission, and the error in an energy of formation grows with each atom.", "A random 75 early fragments were searched again, about three times as hard and from another seed. In rev-vdW-DF2 that found a state over 0.1 eV lower (3% of a mean formation energy) in 6 of them, by at most 0.8 eV. The larger ones among them had had about 50 to 65 starts on PET-MAD, where later ones have 112."], "formation_energy_eV": {"reaction": "NH3(g) + SiH4(g) → SiN* + 3.5 H2(g)", "rev-vdW-DF2": 0.53, "r²SCAN+rVV10": 0.75, "optB88-vdW": 0.49, "RPBE": 1.13, "range": "0.64 eV, 88% of their mean size (0.26 eV without RPBE)", "signs": "agree"}, "in_rev-vdW-DF2": {"bonded": "N to 1 Ni and 1 Si; Si to 1 Ni and 2 Si", "bonds_to_the_slab_Å": {"N1–Si(s)": [1.68], "N1–Ni(s)": [2.15], "Si2–Ni(s)": [2.48], "Si2–Si(s)": [2.56, 2.56]}, "own_bonds_Å": {"N1–Si2": 1.69}, "bader_charge_e": -0.95, "bader_charges_e": {"N1": -1.96, "Si2": 1.01}, "work_function_eV": {"clean": 4.74, "with_it": 4.76}, "d_band_centre_of_the_bonded_atoms_when_clean_eV": -2.67, "largest_move_of_a_slab_atom_Å": 0.15, "wavenumbers_cm-1": "164 188 207 262 432 996", "poses_and_their_eV_above_it_on_the_structures_mesh": [["N to 1 Ni and 1 Si; Si to 1 Ni and 2 Si", 0.0], ["N to 1 Si; Si to 1 Ni and 3 Si", 0.15]], "structure_Å": "N1 0.00 0.00 1.15; Si2 -1.40 0.81 1.66; Ni(s) -0.88 0.51 -0.74; Si(s) 1.13 -0.65 0.10; Si(s) -2.87 -0.58 0.10; Si(s) -0.93 2.78 0.10"}, "run_times": ["a search for a fragment's poses with the learned potential PET-MAD (110 atoms): 155 s on 16 vCPUs (AMD EPYC).", "relaxations with a learned potential, and not DFT (110 atoms): 5 s on one shared H100.", "rev-vdW-DF2 relaxation of a slab, 3 runs (108 to 110 atoms): 33 to 141 s each on 16 vCPUs (AMD EPYC, Intel Xeon).", "rev-vdW-DF2 single point on a slab, with a search for lower electronic states, 3 runs (108 to 110 atoms): 17 to 558 s each on 16 vCPUs (AMD EPYC, Intel Xeon).", "r²SCAN+rVV10 single point on a slab, with a search for lower electronic states, 2 runs (108 to 110 atoms): 141 to 301 s each on 16 vCPUs (AMD EPYC, Intel Xeon).", "optB88-vdW single point on a slab, with a search for lower electronic states, 2 runs (108 to 110 atoms): 29 to 52 s each on 16 vCPUs (AMD EPYC).", "RPBE single point on a slab, with a search for lower electronic states, 2 runs (108 to 110 atoms): 36 to 56 s each on 16 vCPUs (AMD EPYC, Intel Xeon).", "rev-vdW-DF2 force constants of an adsorbate by finite differences in the DFT code (110 atoms): 349 s on 16 vCPUs (Intel Xeon)."]}